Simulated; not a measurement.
{"series": "Guests making the same hops into vacancies of amorphous W₃₉Si₂₃N₃₈, in which only the guest changes", "guest": "Al", "host": "amorphous W₃₉Si₂₃N₃₈", "what": "One Al atom on a site of W, hopping into a vacancy of that site's element beside it. A real glass needn't diffuse by vacancies, which can close up, above all when it's warm.", "method": "Plane-wave PAW DFT in our DFT code, in neutral cells at the host's own lattice, with a Gaussian smearing of 0.1 eV and no vibrational terms. r²SCAN relaxed the atoms to about 0.025 eV/Å, and ran climbing-image elastic bands to 0.06, at the one k-point (¼, ¼, ¼) and without the program's default test that a top has only one unstable direction. Its energies are single points with a search for lower electronic states, on a shifted 2×2×2 mesh, with a smooth cutoff centred on 510 eV, and are extrapolated to no smearing. PBEsol and RPBE have the same structures, scaled to the host's volume in that functional, with no relaxation or search of their own, so a very low barrier can come out negative. They start from r²SCAN's state, or for a foreign guest from V to Ni afresh, with a moment on it.", "search": "The learned potential PET-MAD-S 1.6 tried 24 random vacancies, each with up to three of its nearest like atoms. 21 stayed open at both ends of a hop with a barrier, and each took its easiest such hop. r²SCAN ran 12 of them for the host's own atom, and these are among those that it confirmed. So they aren't a fair sample of all its sites, and probably favour that atom over a guest. A guest starts from that atom's band. The potential also relaxed three bowed paths for it, and r²SCAN ran the lowest that went another way, if that was about as low. Other neighbours' hops, and the vacancy's way back round the guest, weren't tried.", "definitions": "The substitution energy is that of exchanging a host atom for the guest, with both elements as reservoirs. It and the binding count from any lower state to which the host relaxed once its atom was put back (host_settled_by_eV). A vacancy's formation energy is against its own element too. The binding is positive where the guest makes the vacancy cheaper to form. The barrier is the path's top over its start. The activation over the host's own atom is the guest's barrier, less that atom's on the same hop and less the binding. An element's reference is its crystal, relaxed in each functional: face-centred cubic Al; body-centred cubic W. A rate is (kT/h) exp(−barrier/kT), with that prefactor assumed, for a guest that is already at the start. It ignores the hop back, and so is no rate of diffusion. Neighbours lie within 0.45 Å of the sum of the two covalent radii. Charges and volumes are Bader's, and are null where the program warned of unstable basins at or beside the guest, and for Be, whose charges proved erratic. Moments are Hirshfeld's, and in a host that is otherwise no magnet a small one on the cell alone may be an artefact. atoms_near lists those within 3.6 Å of the guest, by their x, y and z from it in Å. band is at the one k-point, and gives each image's distance of the guest from its start in Å, and its energy in eV. Of the other bands, an unfinished one was usually stopped as too high, so its top is no saddle, and one to no well ends under 0.05 eV below its top. band's_warnings are the program's own codes. estimated_change_at_a_relaxed_volume_eV comes from the pressures and the bulk modulus, and isn't included in any value.", "lab_check": "This sort of host hasn't been checked. In metallic glasses, changes between guests in the main method's mean activation over the host's own atom missed those in measured activation energies of diffusion by 105% of their size.", "known_errors": "Sites differ, and one guest's barriers in one host scatter by a median 60% of their mean. A missed path leaves a barrier too high. Twice as many bowed paths from another seed moved 48 barriers by a mean of 0.000 eV (0.0% of their mean size). Going from the one k-point to the mesh moved 1309 barriers of voids and vacancies by a mean of 0.05 eV (5% of their mean size), and a 3×3×3 mesh then moved 16 voids' barriers by a mean of 0.02 eV (1% of their mean size). VASP's r²SCAN, on the same structures, differed from 23 barriers by a mean of 0.005 eV (0.5% of their mean size). The test of a top's order left 13 voids' barriers unchanged, 12 of them in metallic glasses. Three more, in trial cells of nitrides, gave no comparison, as the repeat found a lower start. No larger cell was tried.", "the_host": {"cells": "3 periodic cells with no surface, chosen from four or five for a low energy and no strong Bragg peak, though so small a cell can be partly ordered or demixed. Learned potentials quenched them from the melt (NEP89, under 1 GPa, at about 7 and 30 K/ps), with springs to keep hot anions from pairing. The learned PET-MAD-S 1.6 annealed each briefly and kept whichever of 330 or more local disturbances, swaps of unlike atoms among them, lowered it, and r²SCAN relaxed it to about zero stress. Such a glass can still settle further, and a deposited film can be more porous, less pure or crystalline.", "atoms_in_a_cell": {"N": 43, "Si": 26, "W": 43}, "in_r²SCAN_without_spin": {"density_g_cm3": 10.99, "one_cell's_rough_bulk_modulus_GPa": 190, "states_at_the_Fermi_level_per_eV_and_atom": 0.27, "mean_Bader_charges_e": {"N": -1.89, "Si": 1.61, "W": 0.91}}}, "over_the_hops": {"on_W_sites": {"substitution_energy_eV": {"count": 4, "mean": {"r²SCAN": -0.47, "PBEsol": -0.35, "RPBE": -0.42}, "r²SCAN's_range": [-1.24, 0.76], "r²SCAN's_standard_error": 0.48, "methods'_agreement_beyond_0.05_eV": {"on_each_member's_sign": {"agree": 3, "disagree": 0, "too_close_to_tell": 1}, "on_each_pair's_order": {"agree": 5, "disagree": 0, "too_close_to_tell": 1}}}, "activation_over_the_host's_own_atom_eV": {"count": 3, "mean": {"r²SCAN": -1.2, "PBEsol": -1.18, "RPBE": -1.07}, "r²SCAN's_range": [-1.57, -0.74], "r²SCAN's_standard_error": 0.24, "methods'_agreement_beyond_0.05_eV": {"on_each_member's_sign": {"agree": 3, "disagree": 0}, "on_each_pair's_order": {"agree": 2, "disagree": 0, "too_close_to_tell": 1}}}}}, "hops": [{"hop": 1, "cell": 1, "between_sites_of": "W", "no_binding": "The guest's places with and without the vacancy are 1.2 Å apart, so the difference between two sites might count as binding.", "substitution_energy_eV": {"r²SCAN": -1.24, "PBEsol": -1.15, "RPBE": -1.12}, "barrier_of_the_host's_own_atom_eV": {"r²SCAN": 1.34, "PBEsol": 1.42, "RPBE": 1.16}, "vacancy's_formation_energy_with_no_guest_eV": {"PBEsol": 0.91, "RPBE": 0.62}, "host_settled_by_eV": {"r²SCAN": 0.02}, "in_r²SCAN": {"with_no_vacancy": {"distance_from_the_site_Å": 1.0, "neighbours": {"N": {"count": 2, "shortest_Å": 1.89, "mean_Å": 2.05}, "Si": {"count": 2, "shortest_Å": 2.58, "mean_Å": 2.66}, "W": {"count": 6, "shortest_Å": 2.91, "mean_Å": 3.03}}, "charge_e": 1.89, "volume_Å³": 7.5, "moment_μB": 0.0}, "at_the_start": {"neighbours": {"N": {"count": 2, "shortest_Å": 2.0, "mean_Å": 2.01}, "Si": {"count": 2, "shortest_Å": 2.47, "mean_Å": 2.62}, "W": {"count": 5, "shortest_Å": 2.76, "mean_Å": 2.96}}, "charge_e": 2.2, "volume_Å³": 5.6, "moment_μB": 0.0}, "at_the_top": {"neighbours": {"N": {"count": 2, "shortest_Å": 1.83, "mean_Å": 2.07}, "Si": {"count": 1, "shortest_Å": 2.37, "mean_Å": 2.37}, "W": {"count": 5, "shortest_Å": 2.67, "mean_Å": 2.92}}, "charge_e": 2.16, "volume_Å³": 6.2, "moment_μB": 0.0}, "moving_most_across_the_top": "the guest", "at_the_end": {"neighbours": {"N": {"count": 2, "shortest_Å": 1.9, "mean_Å": 1.97}, "Si": {"count": 2, "shortest_Å": 2.43, "mean_Å": 2.52}, "W": {"count": 8, "shortest_Å": 2.86, "mean_Å": 3.0}}, "charge_e": 2.21, "volume_Å³": 4.9, "moment_μB": 0.0}, "jump_Å": 2.13, "neighbours_left_behind": 4, "other_atoms_that_moved_over_1_Å": [], "band": [[0.0, 0.0], [0.1, 0.03], [0.4, -0.04], [1.0, 0.28], [1.3, 0.35], [1.8, 0.1], [2.1, -0.09]], "band's_warnings": ["neb_end_point"], "moved_with_spin": false, "rise_in_the_cell's_pressure_from_start_to_top_GPa": 1.22, "estimated_change_at_a_relaxed_volume_eV": {"barrier": 0.03}}}, {"hop": 2, "cell": 1, "between_sites_of": "W", "substitution_energy_eV": {"r²SCAN": -1.24, "RPBE": -1.09}, "activation_over_the_host's_own_atom_eV": {"r²SCAN": -0.74, "PBEsol": -0.75, "RPBE": -0.74}, "barrier_of_the_host's_own_atom_eV": {"r²SCAN": 1.41, "PBEsol": 1.29, "RPBE": 1.21}, "in_r²SCAN": {"with_no_vacancy": {"distance_from_the_site_Å": 0.4, "neighbours": {"N": {"count": 2, "shortest_Å": 1.89, "mean_Å": 1.93}, "Si": {"count": 1, "shortest_Å": 2.69, "mean_Å": 2.69}, "W": {"count": 5, "shortest_Å": 2.71, "mean_Å": 2.94}}, "charge_e": 1.97, "volume_Å³": 7.3, "moment_μB": 0.0}, "at_the_start": {"neighbours": {"N": {"count": 2, "shortest_Å": 1.85, "mean_Å": 1.91}, "Si": {"count": 1, "shortest_Å": 2.59, "mean_Å": 2.59}, "W": {"count": 4, "shortest_Å": 2.72, "mean_Å": 2.96}}, "charge_e": 2.1, "volume_Å³": 6.5, "moment_μB": 0.0}, "at_the_top": {"neighbours": {"N": {"count": 2, "shortest_Å": 1.86, "mean_Å": 2.09}, "Si": {"count": 1, "shortest_Å": 2.62, "mean_Å": 2.62}, "W": {"count": 4, "shortest_Å": 2.81, "mean_Å": 2.96}}, "charge_e": 1.94, "volume_Å³": 7.6, "moment_μB": 0.0}, "moving_most_across_the_top": "the guest", "at_the_end": {"neighbours": {"N": {"count": 1, "shortest_Å": 1.86, "mean_Å": 1.86}, "Si": {"count": 4, "shortest_Å": 2.61, "mean_Å": 2.65}, "W": {"count": 3, "shortest_Å": 2.56, "mean_Å": 2.9}}, "charge_e": 2.04, "volume_Å³": 6.6, "moment_μB": 0.0}, "jump_Å": 2.8, "neighbours_left_behind": 5, "other_atoms_that_moved_over_1_Å": [], "band": [[0.0, 0.0], [0.1, 0.11], [0.1, 0.31], [0.5, 0.4], [0.8, 0.34], [1.1, 0.28], [1.4, -0.31], [2.1, -0.16], [2.2, 0.08], [2.5, -0.01], [2.8, -0.13]], "band's_warnings": ["neb_end_point"], "moved_with_spin": false, "rise_in_the_cell's_pressure_from_start_to_top_GPa": 0.25, "estimated_change_at_a_relaxed_volume_eV": {"barrier": 0.0}}}, {"hop": 3, "cell": 2, "between_sites_of": "W", "substitution_energy_eV": {"r²SCAN": 0.76, "PBEsol": 0.84, "RPBE": 0.64}, "activation_over_the_host's_own_atom_eV": {"r²SCAN": -1.57, "PBEsol": -1.42, "RPBE": -1.24}, "barrier_of_the_host's_own_atom_eV": {"r²SCAN": 0.93, "PBEsol": 0.76, "RPBE": 0.6}, "vacancy's_formation_energy_with_no_guest_eV": {"r²SCAN": 1.03, "PBEsol": 1.45, "RPBE": 1.05}, "in_r²SCAN": {"with_no_vacancy": {"distance_from_the_site_Å": 0.2, "neighbours": {"N": {"count": 1, "shortest_Å": 2.05, "mean_Å": 2.05}, "Si": {"count": 3, "shortest_Å": 2.46, "mean_Å": 2.61}, "W": {"count": 7, "shortest_Å": 2.62, "mean_Å": 2.99}}, "charge_e": 2.13, "volume_Å³": 5.2, "moment_μB": 0.0}, "at_the_start": {"neighbours": {"N": {"count": 1, "shortest_Å": 2.06, "mean_Å": 2.06}, "Si": {"count": 3, "shortest_Å": 2.51, "mean_Å": 2.55}, "W": {"count": 6, "shortest_Å": 2.77, "mean_Å": 2.99}}, "charge_e": 1.99, "volume_Å³": 6.6, "moment_μB": 0.0, "atoms_near": "N -0.04 1.41 -1.51; Si 2.46 -0.24 0.44; Si -2.50 -0.33 0.15; Si 1.05 -1.48 -1.87; N 1.00 0.30 2.51; W 0.58 2.07 1.75; W -1.29 0.13 -2.50; W -1.28 -2.20 -1.42; W -0.95 2.81 -0.57; W -2.12 1.72 1.56; W 1.40 0.84 -2.82; N 2.86 1.46 0.61; W 0.99 -3.19 0.12; N 0.94 3.26 0.18; W -0.83 0.13 3.48"}, "at_the_top": {"neighbours": {"Si": {"count": 3, "shortest_Å": 2.49, "mean_Å": 2.55}, "W": {"count": 6, "shortest_Å": 2.81, "mean_Å": 3.03}}, "charge_e": 1.84, "volume_Å³": 7.6, "moment_μB": 0.0}, "moving_most_across_the_top": "the guest", "at_the_end": {"neighbours": {"N": {"count": 1, "shortest_Å": 1.9, "mean_Å": 1.9}, "Si": {"count": 2, "shortest_Å": 2.56, "mean_Å": 2.59}, "W": {"count": 6, "shortest_Å": 2.63, "mean_Å": 2.91}}, "charge_e": 1.83, "volume_Å³": 7.5, "moment_μB": 0.0}, "jump_Å": 2.39, "neighbours_left_behind": 8, "other_atoms_that_moved_over_1_Å": [], "band": [[0.0, 0.0], [0.3, 0.05], [0.8, -0.05], [0.9, 0.02], [0.9, -0.24], [1.2, -0.13], [1.6, 0.0], [2.0, -0.3], [2.4, -0.46]], "moved_with_spin": false, "rise_in_the_cell's_pressure_from_start_to_top_GPa": -0.05, "estimated_change_at_a_relaxed_volume_eV": {"barrier": 0.0}}}, {"hop": 4, "cell": 3, "between_sites_of": "W", "substitution_energy_eV": {"r²SCAN": -0.15, "PBEsol": -0.03, "RPBE": -0.1}, "activation_over_the_host's_own_atom_eV": {"r²SCAN": -1.29, "PBEsol": -1.36, "RPBE": -1.24}, "barrier_of_the_host's_own_atom_eV": {"r²SCAN": 2.19, "PBEsol": 2.25, "RPBE": 2.16}, "in_r²SCAN": {"with_no_vacancy": {"distance_from_the_site_Å": 0.2, "neighbours": {"N": {"count": 2, "shortest_Å": 1.88, "mean_Å": 2.05}, "Si": {"count": 2, "shortest_Å": 2.53, "mean_Å": 2.62}, "W": {"count": 6, "shortest_Å": 2.66, "mean_Å": 2.86}}, "charge_e": 2.16, "volume_Å³": 5.1, "moment_μB": 0.0}, "at_the_start": {"neighbours": {"N": {"count": 2, "shortest_Å": 1.85, "mean_Å": 1.96}, "Si": {"count": 2, "shortest_Å": 2.5, "mean_Å": 2.53}, "W": {"count": 5, "shortest_Å": 2.72, "mean_Å": 2.87}}, "charge_e": 2.14, "volume_Å³": 5.3, "moment_μB": 0.0}, "at_the_top": {"neighbours": {"N": {"count": 1, "shortest_Å": 1.84, "mean_Å": 1.84}, "Si": {"count": 2, "shortest_Å": 2.28, "mean_Å": 2.45}, "W": {"count": 2, "shortest_Å": 2.54, "mean_Å": 2.61}}, "charge_e": 2.23, "volume_Å³": 5.4, "moment_μB": 0.0, "atoms_near": "N -1.18 1.00 1.00; Si -0.31 -1.94 -1.14; N 2.16 -0.96 0.57; N -1.76 -0.99 -1.50; W 2.26 1.16 -0.13; Si 0.77 1.16 -2.22; W 0.42 1.87 1.86; Si -2.78 0.39 1.02; N -2.91 -1.30 0.95; N -0.55 -1.06 3.37"}, "moving_most_across_the_top": "the guest", "at_the_end": {"neighbours": {"N": {"count": 3, "shortest_Å": 1.88, "mean_Å": 1.95}, "Si": {"count": 1, "shortest_Å": 2.41, "mean_Å": 2.41}, "W": {"count": 4, "shortest_Å": 2.96, "mean_Å": 3.1}}, "charge_e": 2.42, "volume_Å³": 4.4, "moment_μB": 0.0}, "jump_Å": 2.62, "neighbours_left_behind": 6, "other_atoms_that_moved_over_1_Å": [], "band": [[0.0, 0.0], [0.1, 0.05], [0.2, 0.35], [0.5, 0.15], [0.2, 0.35], [0.1, 0.05], [0.5, 0.37], [1.2, 0.89], [1.9, 0.49], [2.6, 0.05], [2.6, -0.11]], "moved_with_spin": false, "rise_in_the_cell's_pressure_from_start_to_top_GPa": 0.08, "estimated_change_at_a_relaxed_volume_eV": {"barrier": 0.0}}}], "run_times": ["r²SCAN relaxations and elastic bands in our DFT code, for a hop into a vacancy, 5 runs (111 atoms): 34 to 48 s each on one H200.", "searches for lower electronic states, and single points in r²SCAN, PBEsol and RPBE, in our DFT code, 10 runs (111 to 112 atoms): 32 to 111 s each on one H200.", "a search for paths on the learned potential PET-MAD-S 1.6, 4 runs (111 atoms): 606 to 976 s each on 4 vCPUs (AMD EPYC).", "r²SCAN relaxations and elastic bands in our DFT code, for a hop into a vacancy, 3 runs (111 atoms): 374 to 644 s each on 16 vCPUs (AMD EPYC).", "r²SCAN relaxations in our DFT code, of a guest on the host's site, 4 runs (112 atoms): 162 to 299 s each on 8 vCPUs (AMD EPYC, Intel Xeon).", "searches for lower electronic states, and single points in r²SCAN, PBEsol and RPBE, in our DFT code, 5 runs (112 atoms): 717 to 1,514 s each on 16 vCPUs (AMD EPYC, Intel Xeon).", "r²SCAN relaxation of an element's crystal in our DFT code, 2 runs (1 atoms): 6 to 9 s each on 8 vCPUs (AMD EPYC).", "PBEsol relaxation of an element's crystal in our DFT code, 2 runs (1 atoms): 5 to 7 s each on 8 vCPUs (AMD EPYC).", "RPBE relaxation of an element's crystal in our DFT code, 2 runs (1 atoms): 6 to 8 s each on 8 vCPUs (AMD EPYC).", "searches for lower electronic states, and single points in r²SCAN, PBEsol and RPBE, in our DFT code (112 atoms): 30 s on one H100."]}